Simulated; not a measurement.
{"formula": "TbPd2Ga", "space_group": "Pnma", "property": "electric field gradients and quadrupole couplings", "method": {"name": "r²SCAN", "program": "our DFT code", "known_error": "In our tests on 74 crystals, 83 quadrupole couplings of various elements lay typically 10% from the measured ones, and within 25% four times in five, though small ones can be far off."}, "notes": ["The gradients are for atoms at rest. Vzz is the tensor's principal value of largest size. A coupling is the size of eQVzz/h, for the isotope's tabulated quadrupole moment Q (Stone, IAEA, INDC(NDS)-0833, 2021).", "The gradient at Pd is what is left of large parts that cancel. In our repeats of gradients over 0.3 × 10²¹ V/m² that passed our other checks, our DFT code's and VASP's sizes differed by over a quarter at 3 of 36 sites of Pd and 12 of 55 of Pt.", "In our tests on five metals of lanthanides with 4f in the core, each relaxed in both codes, our DFT code's and VASP's gradients at atoms other than the lanthanide and Pt differed by up to a quarter, and small ones and their asymmetries by more.", "Any hyperfine field from the 4f moments of Tb is left out.", "The remaining notes are on the crystal's structure and ground state.", "Tb is calculated as trivalent, with its 4f electrons held in the core, so their moment and levels are left out. Its PAW file is pslibrary's, regenerated with an added f projector that was set by agreement with VASP."], "caution": "Some of these results are doubtful; see the notes after them.", "structure": {"cell": {"a": 7.351, "b": 7.094, "c": 5.586}, "sites": [["Tb", "4c", 0.0305, 0.25, 0.1457], ["Pd", "8d", 0.1818, 0.0519, 0.5887], ["Ga", "4c", 0.383, 0.25, 0.8559]], "relaxed_in": "r²SCAN", "starting_structure": "a calculated one from the Materials Project"}, "values": {"sites": {"Tb": {"Vzz_1e21_V_per_m2": null}, "Pd": {"Vzz_1e21_V_per_m2": -6.33, "asymmetry": 0.75, "isotope": "105Pd", "quadrupole_coupling_size_MHz": 101, "highest_NQR_line_MHz": 27.8}, "Ga": {"Vzz_1e21_V_per_m2": 4.98, "asymmetry": 0.11, "Vzz_axis": "at 82° to its shortest bond (to Pd)", "isotope": "69Ga", "quadrupole_coupling_size_MHz": 20.6, "highest_NQR_line_MHz": 10.3}}}, "ground_state": {"method": "r²SCAN", "program": "our DFT code", "energy_above_hull_meV_per_atom": 0, "magnetic_order_without_4f_moments": "none"}, "notes_on_the_results": {"notes": ["In 10²¹ V/m², Vzz comes out as +7.34 (asymmetry 0.66) at Tb. That isn't given as a value, since the 4f electrons are frozen as a round shell, which leaves out their own gradient.", "Among the atoms of Ga, Vzz lies along 2 different directions.", "By Löwdin's projections, Ga's p orbital along the axis of Vzz holds 0.77 electrons, and the two across it 0.86 each on average. These counts move charge from anions to cations, so they compare only between sites with like neighbours, and to about 0.03 electron. In our tests an imbalance of under 0.2 electron followed the gradient poorly.", "At Pd, a coarser mesh of k-points may change the gradient by up to a quarter, or by 0.04 × 10²¹ V/m² where it is small."]}, "run_times": {"this_property": ["Our DFT code, r²SCAN single point with electric field gradients, 2 runs (16 atoms): 15 s (300 k-points) and 35 s (672 k-points) on 16 vCPUs (AMD EPYC).", "Our DFT code, r²SCAN single point (16 atoms, 300 k-points): 24 s on 16 vCPUs (AMD EPYC).", "Together these used 20 vCPU-minutes."]}}